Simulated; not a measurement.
{"film": "amorphous In–Ga–Zn oxide (In:Ga:Zn = 1:4:1)", "defect": "one added H", "series": "Added H atoms in amorphous In–Ga–Zn oxide (In:Ga:Zn = 1:4:1), from site to site", "method": "Plane-wave PAW DFT in our DFT code, at the one k-point (¼, ¼, ¼) and at the film's own fixed lattice. r²SCAN found the structures, with the middle of a smooth cutoff at 330 eV in the searches and then at 540 eV. HSE06, DD-PBE0 and HISS are single points at those structures, at 510 eV. DD-PBE0 has 1/ε∞ = 0.294 of exact exchange, by the film's calculated ε∞, and HISS is a double range-separated hybrid. An even number of electrons was relaxed without spin, and then tested for a lower magnetic state in r²SCAN, but in the hybrids only at saddles with a narrow gap. \"HSE06, relaxed\" is no single point, but has each structure converged again in HSE06. At each charge DFT relaxed starting structures about the site, and for a full shell that stayed there a learned potential proposed more. The lowest form at the site was taken, which needn't be the lowest in the cell. Where hops were searched, it then settled, step by step, into any lower minimum that it reaches with its electrons kept, either over less than 0.2 eV or, if that minimum is no hop away, by a way no higher than its lowest hop. Values are for the settled form unless they say otherwise. H was searched throughout one sphere, of radius 3.5 Å about an O, so its forms lie at different places. At +1 it's a hydroxyl. At −1 it was searched as H⁻ on metal, and separately as a hydroxyl beside two electrons that metals trap within 4.2 Å of the H, and a level takes the lower of those in each method unless it says otherwise. That second search mostly began by drawing two metals together as the O between them made way. It had no learned potential, hops or settling, so how fast its form arises is unknown, and charge 0 wasn't started from it. A hop moves an O or H by over 1.5 Å to another site, or changes what an H is bonded to. It keeps any trapped electrons at every minimum and saddle on its way, and in r²SCAN has a barrier back of at least 0.15 eV. Its barrier is r²SCAN's highest saddle over the start, with no zero-point energy or correction for images. Where it has several, those within 0.1 eV of that one were tested too, and some lower ones, as where its prefactor is large. Its rate adds the waiting time over any of them that lengthens the wait by a quarter or more in some method. An untested one may still be the slowest. A rate is along that one way, and counts no time in any minimum but the start. A hop's end may fall further. A single hop may be undone, so these aren't the activation energies of diffusion. Climbing-image nudged elastic bands (NEBs) ran towards the likeliest neighbouring minima. A saddle was sought at each hump, and any that converged was relaxed down both sides, until saddles, or NEBs with no hump, joined the two ends, or a few rounds had run. The lowest hops found are given, with each sort of end in turn. Rates are from harmonic transition-state theory with quantum modes and no thermal expansion, times Skodje and Truhlar's tunnelling factor for a parabolic barrier. A prefactor is one saddle's rate divided by exp(−barrier/kT), so it includes the zero-point energy, which the barrier leaves out. Every method's rate has r²SCAN's prefactor, in which any other mode within 15 cm⁻¹ of zero counts as 15. The modes are the whole cell's, at the lower cutoff. Structures and charges are r²SCAN's. In, Ga and Zn count as bonded to O within 2.65, 2.35 and 2.5 Å, and to H within 2.45, 2.2 and 2.25. A bond to O is broken or made if it passes that by 0.15 Å on both sides. Coordinates are in Å from the O, the vacant site, the H or the middle of two H.", "film's_making": "The film is modelled by 8 cubic, periodic and stoichiometric cells of 174 atoms, with no surface and no hydrogen of their own. A learned potential cooled each from a melt, at 10 K/ps from 1,900 to 700 K, at no pressure. r²SCAN relaxed the cells to zero pressure, though a cube keeps a shear stress of about 1 GPa, and aged them: it put a vacancy (neutral, and +2) or a proton at each O, or a hydride beside each metal atom, relaxed, undid that and relaxed again, and kept any form that was over 0.04 eV lower with no O–O or metal–metal bond. A wider search can still find lower ones. A sputtered or ALD film isn't made so, and its structure may differ.", "known_errors": "At 34 sites r²SCAN's search was repeated with twice the effort and another seed. Of their 50 lowest barriers, 37 stayed within 0.05 eV. The rest moved by a median of 24%, and three several-fold, mostly as the defect began in another form. At the full cutoff and with opposite finite differences, 12 hops' r²SCAN prefactors moved by 0.08 of a decade (root mean square; 20%), but the harmonic approximation itself wasn't tested. Converged again in cells eight times as large, in r²SCAN at the lower cutoff, 61 barriers moved by 0.10 eV (root mean square; 12% of their mean), and most where the defect rearranges the film widely. Nine more had saddles whose filled level lay over r²SCAN's conduction edge or within 0.3 eV of it, and at least four of those ionised. Even with their electrons kept at the defect, the nine fell by 25% on average (17% in HSE06 at those structures), and two by over 75%. At the same structures, 31 r²SCAN barriers differed in VASP by 0.05 eV (root mean square; 6%). Against the RPA at the same structures, 36 barriers of defects with H were on average 12% lower in r²SCAN, and 7 to 8% in HSE06 and DD-PBE0, while HISS's scattered by 12%. For 24 of bare vacancies, the root mean square difference was 5% in HSE06 and DD-PBE0, 10% in r²SCAN and 14% in HISS. ", "lab_check": "We found no measurement of single hops in a film, or of H⁻'s, so only H⁺'s long-range diffusion was tested. For H⁺ in crystalline In₂O₃, HSE06's diffusivity at 450 °C was 6 times the measured one, within our bar of 30 times, but its activation energy was 44% (0.21 eV) too high, which misses our bar of 25%. In amorphous InGaZnO₄, HSE06's diffusivity (a geometric mean of eight cells) was off from four measured ones by a factor of 12 (from the logarithms' root mean square), within the bar of 30, being about 12 times too low at 100 °C and 19 times too high at 400. Its activation energy was 54% (0.44 eV) over the slope through those four, which misses the bar of 25%, and the other methods' were 46 to 68% over. The search was widened after the first comparison, in which HSE06 had a factor of 14 and 61%. The four are from one study, by way of a later paper's figure, of films rich in H whose ratio we took to be 1:1:1, and don't lie on one line: deuterium's slope up to 200 °C is 0.89 eV, and H's from 300 °C is 1.29. In crystalline ZnO, where we set no bar as measured slopes disagree, HSE06's diffusivity at 300 °C was about 85 times two measured ones, which traps may lower. Models of films' anneals and transistors' drift that were built on like calculations have missed their tests against measurements.", "cell": {"atoms": "In12 Ga48 Zn12 O102", "side_Å": 12.86, "film's_density_g/cm³": 5.53}, "site": "cell 5, site 85, an O that was chosen at random, apart from its cell's others", "charges": [{"charge": "+1", "start": {"hydrogen_is": "a hydroxyl", "hydrogen": [{"nearest_O_Å": 0.967, "next_O_Å": 2.57, "between_those_O_Å": 2.91, "nearest_O's_metals": "Ga at 1.93 Å (5 O), In at 2.30 Å (6 O)", "Bader_charge_e": 0.57}]}, "search": "19 relaxations at neighbouring places, 27 NEBs and 34 saddles", "hops": [{"hop": "the proton moves to another O", "saddles_on_the_way": 3, "at_the_highest": "H turns on its O", "H_moves_Å": [4.77], "film's_change": {"furthest_move": "O by 0.68 Å", "move_over_0.5_Å": "1 O", "bonds_made": "1 Ga–O"}, "saddle": {"its_unstable_mode_moves_most": "H", "hydrogen": [{"nearest_O_Å": 0.967, "next_O_Å": 1.9, "between_those_O_Å": 2.71, "nearest_O's_metals": "Ga at 1.89 Å (5 O), Ga at 1.90 Å (5 O)", "Bader_charge_e": 0.59}], "atoms_within_3.5_Å_of_the_moving_H_xyz": "H 0.00 0.00 0.00; O 0.86 0.41 -0.14; O -1.18 -1.23 -0.84; Ga -0.37 -2.06 0.51; Ga 0.71 0.99 -1.93; O -0.36 -1.05 2.17; Ga 2.49 -0.52 0.20; Zn -2.39 0.21 -1.03; O -2.01 1.71 0.12; O 1.45 -2.25 0.24; Zn -0.46 2.72 1.02; O -1.10 1.27 -2.42; O 0.56 2.86 -0.79; O 0.93 -0.85 -2.81; O 1.24 2.47 2.01", "imaginary_wavenumber_cm⁻¹": 270}, "end": {"hydrogen_is": "a hydroxyl", "hydrogen": [{"nearest_O_Å": 0.978, "next_O_Å": 2.02, "between_those_O_Å": 2.97, "nearest_O's_metals": "Ga at 1.95 Å (5 O), Ga at 1.97 Å (5 O), Ga at 2.24 Å (5 O)", "Bader_charge_e": 0.61}]}, "end_over_the_start_eV": {"r²SCAN": 0.39, "HSE06": 0.47, "DD-PBE0": 0.5, "HISS": 0.56, "HSE06, relaxed": 0.47}, "barrier_eV": {"r²SCAN": 1.02, "HSE06": 1.1, "DD-PBE0": 1.13, "HISS": 1.2, "HSE06, relaxed": 1.1}, "barrier's_range_across_methods": {"eV": 0.18, "percent_of_their_mean": 16}, "zero-point_change_eV": -0.05, "other_saddles_that_slow_it": [{"over_r²SCAN's_highest_eV": {"r²SCAN": -0.01, "HSE06": -0.06, "DD-PBE0": -0.08, "HISS": -0.11}, "imaginary_wavenumber_cm⁻¹": 225, "zero-point_change_eV": 0.0, "prefactor_THz": {"100 °C": 10.0, "250 °C": 10.0, "400 °C": 10.0}}], "rates": {"100 °C": {"prefactor_THz": 130.0, "log10_of_the_rate_per_second": {"r²SCAN": -0.7, "HSE06": -1.2, "DD-PBE0": -1.5, "HISS": -2.2, "HSE06, relaxed": -1.2}, "range_in_decades": 1.5, "H's_rate_over_D's": 1.2}, "250 °C": {"prefactor_THz": 120.0, "log10_of_the_rate_per_second": {"r²SCAN": 3.2, "HSE06": 2.9, "DD-PBE0": 2.7, "HISS": 2.3, "HSE06, relaxed": 2.9}, "range_in_decades": 1.0, "H's_rate_over_D's": 1.2}, "400 °C": {"prefactor_THz": 110.0, "log10_of_the_rate_per_second": {"r²SCAN": 5.4, "HSE06": 5.1, "DD-PBE0": 5.0, "HISS": 4.7, "HSE06, relaxed": 5.1}, "range_in_decades": 0.7, "H's_rate_over_D's": 1.2}}, "notes": ["Its rates, and H's over D's (in r²SCAN), count the other saddle given too, while the barrier and the prefactor beside them are those of r²SCAN's highest alone. A height over it is from single points at both saddles, as the search left them, with spin tested only at a narrow gap. Relaxed HSE06 takes HSE06's."]}, {"hop": "the proton moves to another O", "saddles_on_the_way": 1, "H_moves_Å": [2.01], "film's_change": {"furthest_move": "O by 0.56 Å", "move_over_0.5_Å": "1 O", "bonds_made": "1 Ga–O"}, "saddle": {"its_unstable_mode_moves_most": "H", "hydrogen": [{"nearest_O_Å": 1.17, "next_O_Å": 1.38, "between_those_O_Å": 2.53, "nearest_O's_metals": "Ga at 1.90 Å (4 O), Zn at 2.15 Å (4 O), In at 2.34 Å (5 O)", "Bader_charge_e": 0.61}], "atoms_within_3.5_Å_of_the_moving_H_xyz": "H 0.00 0.00 0.00; O 0.58 0.39 -0.94; O -0.39 -0.72 1.11; Ga 1.35 -1.20 1.61; Ga 2.01 1.43 -0.24; In 0.28 -1.78 -1.75; O 1.56 -2.26 -0.18; O 2.57 0.25 1.04; O -1.96 1.89 -0.66; O 0.64 1.84 2.26; O -3.16 -0.58 0.28; Zn 0.69 1.03 -2.99; O -1.66 -2.41 -1.58; Ga -3.06 1.22 0.63; In -2.14 -1.91 1.75; O 1.40 3.12 -0.18; In -0.50 3.34 -0.87", "imaginary_wavenumber_cm⁻¹": 953}, "end": {"hydrogen_is": "a hydroxyl", "hydrogen": [{"nearest_O_Å": 0.984, "next_O_Å": 1.88, "between_those_O_Å": 2.79, "nearest_O's_metals": "Ga at 1.95 Å (4 O), Zn at 2.07 Å (4 O), In at 2.47 Å (5 O)", "Bader_charge_e": 0.61}]}, "end_over_the_start_eV": {"r²SCAN": 0.74, "HSE06": 0.84, "DD-PBE0": 0.91, "HISS": 1.08, "HSE06, relaxed": 0.82}, "barrier_eV": {"r²SCAN": 1.12, "HSE06": 1.16, "DD-PBE0": 1.21, "HISS": 1.31, "HSE06, relaxed": 1.16}, "barrier's_range_across_methods": {"eV": 0.19, "percent_of_their_mean": 16}, "zero-point_change_eV": -0.14, "rates": {"100 °C": {"prefactor_THz": 900.0, "log10_of_the_rate_per_second": {"r²SCAN": -0.2, "HSE06": -0.7, "DD-PBE0": -1.4, "HISS": -2.8, "HSE06, relaxed": -0.7}, "range_in_decades": 2.6, "H's_rate_over_D's": 5.1}, "250 °C": {"prefactor_THz": 210.0, "log10_of_the_rate_per_second": {"r²SCAN": 3.5, "HSE06": 3.1, "DD-PBE0": 2.7, "HISS": 1.7, "HSE06, relaxed": 3.2}, "range_in_decades": 1.8, "H's_rate_over_D's": 3.2}, "400 °C": {"prefactor_THz": 99.0, "log10_of_the_rate_per_second": {"r²SCAN": 5.6, "HSE06": 5.3, "DD-PBE0": 4.9, "HISS": 4.2, "HSE06, relaxed": 5.3}, "range_in_decades": 1.4, "H's_rate_over_D's": 2.5}}}, {"hop": "the proton moves to another O", "saddles_on_the_way": 4, "H_moves_Å": [3.42], "film's_change": {"furthest_move": "Zn by 1.10 Å", "move_over_0.5_Å": "1 Zn and 2 O", "bonds_broken": "1 In–O, 1 Ga–O and 2 Zn–O", "bonds_made": "3 Zn–O"}, "saddle": {"its_unstable_mode_moves_most": "H", "hydrogen": [{"nearest_O_Å": 1.018, "next_O_Å": 1.52, "between_those_O_Å": 2.43, "nearest_O's_metals": "Ga at 1.87 Å (5 O), Zn at 1.98 Å (4 O), In at 2.26 Å (6 O)", "Bader_charge_e": 0.62}], "atoms_within_3.5_Å_of_the_moving_H_xyz": "H 0.00 0.00 0.00; O -0.81 -0.61 0.05; O 1.04 0.76 0.82; Ga 0.04 -1.20 1.61; Ga 1.00 1.91 -0.60; Zn -2.11 0.88 0.01; O -0.76 1.87 -1.31; O 1.24 -0.54 -2.01; In -0.41 -1.82 -1.82; O 1.79 -1.69 1.32; Ga 2.73 0.12 1.23; O -1.74 2.35 1.21; O -0.04 -0.36 3.31; O 0.44 -3.34 -0.64", "imaginary_wavenumber_cm⁻¹": 84}, "end": {"hydrogen_is": "a hydroxyl", "hydrogen": [{"nearest_O_Å": 0.982, "next_O_Å": 1.8, "between_those_O_Å": 2.76, "nearest_O's_metals": "Ga at 1.89 Å (5 O), Zn at 2.24 Å (5 O), In at 2.36 Å (6 O)", "Bader_charge_e": 0.6}]}, "end_over_the_start_eV": {"r²SCAN": 0.86, "HSE06": 0.94, "DD-PBE0": 0.99, "HISS": 1.11, "HSE06, relaxed": 0.93}, "barrier_eV": {"r²SCAN": 1.23, "HSE06": 1.25, "DD-PBE0": 1.28, "HISS": 1.32, "HSE06, relaxed": 1.25}, "barrier's_range_across_methods": {"eV": 0.09, "percent_of_their_mean": 7}, "zero-point_change_eV": -0.02, "other_saddles_that_slow_it": [{"over_r²SCAN's_highest_eV": {"r²SCAN": -0.04, "HSE06": -0.02, "DD-PBE0": -0.01, "HISS": 0.02}, "imaginary_wavenumber_cm⁻¹": 57, "zero-point_change_eV": -0.02, "prefactor_THz": {"100 °C": 11.0, "250 °C": 11.0, "400 °C": 11.0}}], "rates": {"100 °C": {"prefactor_THz": 8.4, "log10_of_the_rate_per_second": {"r²SCAN": -3.8, "HSE06": -4.2, "DD-PBE0": -4.5, "HISS": -5.3, "HSE06, relaxed": -4.2}, "range_in_decades": 1.6, "H's_rate_over_D's": 1.2}, "250 °C": {"prefactor_THz": 7.0, "log10_of_the_rate_per_second": {"r²SCAN": 0.9, "HSE06": 0.6, "DD-PBE0": 0.4, "HISS": -0.2, "HSE06, relaxed": 0.6}, "range_in_decades": 1.1, "H's_rate_over_D's": 1.2}, "400 °C": {"prefactor_THz": 6.1, "log10_of_the_rate_per_second": {"r²SCAN": 3.5, "HSE06": 3.2, "DD-PBE0": 3.1, "HISS": 2.6, "HSE06, relaxed": 3.2}, "range_in_decades": 0.8, "H's_rate_over_D's": 1.1}}, "notes": ["Its rates, and H's over D's (in r²SCAN), count the other saddle given too, while the barrier and the prefactor beside them are those of r²SCAN's highest alone. A height over it is from single points at both saddles, as the search left them, with spin tested only at a narrow gap. Relaxed HSE06 takes HSE06's."]}]}, {"charge": "−1", "start": {"hydrogen_is": "H on metal", "hydrogen": [{"nearest_O_Å": 2.456, "its_metals": "Ga at 1.80 Å (4 O), In at 1.92 Å (4 O)", "Bader_charge_e": -0.46}]}, "search": "22 relaxations at neighbouring places, 18 NEBs and 21 saddles", "ionising": "It can give electrons to the conduction band, as it becomes a hydroxyl. In r²SCAN the lowest such way found has its top 0.93 eV over the start. That is only an upper bound, and has no rate, since the band lies well over its true edge at this k-point.", "hops": [{"hop": "H moves among the metals", "saddles_on_the_way": 1, "H_moves_Å": [2.24], "film's_change": {"furthest_move": "O by 1.79 Å", "move_over_0.5_Å": "3 O and 1 Ga", "bonds_broken": "1 In–O", "bonds_made": "2 In–O and 1 Ga–O"}, "saddle": {"its_unstable_mode_moves_most": "H", "hydrogen": [{"nearest_O_Å": 2.408, "its_metals": "In at 1.89 Å (5 O)", "Bader_charge_e": -0.48}], "atoms_within_3.5_Å_of_the_moving_H_xyz": "H 0.00 0.00 0.00; In 0.31 -1.54 -1.05; Ga 2.03 1.04 0.09; O 1.95 -0.06 -1.41; O -1.87 1.78 -0.02; O -0.48 -0.80 2.60; O 1.47 -2.32 0.57; O -0.31 -0.54 -2.87; Ga 1.32 -1.30 2.31; O 2.52 0.07 1.58; Zn 0.88 0.93 -2.76; O 1.42 2.70 0.44; O -1.57 -2.53 -0.98; In -0.39 3.21 -0.28; O -0.68 2.17 -2.32; O -3.04 -0.77 0.97; Ga -2.32 1.47 -1.80; Ga -2.93 1.04 1.26; Ga -3.03 -1.47 -0.74", "imaginary_wavenumber_cm⁻¹": 135}, "end": {"hydrogen_is": "H on metal", "hydrogen": [{"nearest_O_Å": 2.379, "its_metals": "Ga at 1.65 Å (4 O), In at 2.28 Å (5 O)", "Bader_charge_e": -0.47}]}, "end_over_the_start_eV": {"r²SCAN": 0.31, "HSE06": 0.39, "DD-PBE0": 0.42, "HISS": 0.47, "HSE06, relaxed": 0.4}, "barrier_eV": {"r²SCAN": 0.48, "HSE06": 0.54, "DD-PBE0": 0.54, "HISS": 0.57, "HSE06, relaxed": 0.54}, "barrier's_range_across_methods": {"eV": 0.09, "percent_of_their_mean": 17}, "zero-point_change_eV": -0.04, "rates": {"100 °C": {"prefactor_THz": 4.8, "log10_of_the_rate_per_second": {"r²SCAN": 6.2, "HSE06": 5.4, "DD-PBE0": 5.3, "HISS": 5.0, "HSE06, relaxed": 5.4}, "range_in_decades": 1.2, "H's_rate_over_D's": 1.4}, "250 °C": {"prefactor_THz": 3.8, "log10_of_the_rate_per_second": {"r²SCAN": 7.9, "HSE06": 7.4, "DD-PBE0": 7.3, "HISS": 7.1, "HSE06, relaxed": 7.4}, "range_in_decades": 0.9, "H's_rate_over_D's": 1.2}, "400 °C": {"prefactor_THz": 3.4, "log10_of_the_rate_per_second": {"r²SCAN": 8.9, "HSE06": 8.5, "DD-PBE0": 8.5, "HISS": 8.3, "HSE06, relaxed": 8.5}, "range_in_decades": 0.7, "H's_rate_over_D's": 1.2}}}, {"hop": "H moves among the metals", "saddles_on_the_way": 1, "H_moves_Å": [3.01], "film's_change": {"furthest_move": "O by 0.97 Å", "move_over_0.5_Å": "3 O and 1 In", "bonds_broken": "2 Ga–O", "bonds_made": "1 In–O and 1 Ga–O"}, "saddle": {"its_unstable_mode_moves_most": "H", "hydrogen": [{"nearest_O_Å": 2.302, "its_metals": "Ga at 1.60 Å (4 O), In at 2.36 Å (4 O)", "Bader_charge_e": -0.4}], "atoms_within_3.5_Å_of_the_moving_H_xyz": "H 0.00 0.00 0.00; Ga 0.49 -0.09 1.52; O 1.47 -1.66 -0.63; In -0.06 -1.35 -1.94; O -1.25 0.29 2.13; O 0.48 2.05 -1.37; O 2.33 1.14 0.81; O 0.66 -2.00 1.97; Ga 1.96 2.45 -0.42; O -2.02 -1.84 -1.73; Ga 0.97 -3.13 0.56; O 0.34 2.56 2.10; O -3.44 0.13 0.20", "imaginary_wavenumber_cm⁻¹": 86}, "end": {"hydrogen_is": "H on metal", "hydrogen": [{"nearest_O_Å": 2.304, "its_metals": "Ga at 1.51 Å (3 O)", "Bader_charge_e": -0.33}]}, "end_over_the_start_eV": {"r²SCAN": 0.45, "HSE06": 0.36, "DD-PBE0": 0.3, "HISS": 0.14, "HSE06, relaxed": 0.36}, "barrier_eV": {"r²SCAN": 0.67, "HSE06": 0.66, "DD-PBE0": 0.65, "HISS": 0.61, "HSE06, relaxed": 0.66}, "barrier's_range_across_methods": {"eV": 0.06, "percent_of_their_mean": 9}, "zero-point_change_eV": -0.01, "rates": {"100 °C": {"prefactor_THz": 45.0, "log10_of_the_rate_per_second": {"r²SCAN": 4.6, "HSE06": 4.7, "DD-PBE0": 4.9, "HISS": 5.4, "HSE06, relaxed": 4.7}, "range_in_decades": 0.8, "H's_rate_over_D's": 1.0}, "250 °C": {"prefactor_THz": 50.0, "log10_of_the_rate_per_second": {"r²SCAN": 7.2, "HSE06": 7.3, "DD-PBE0": 7.5, "HISS": 7.8, "HSE06, relaxed": 7.3}, "range_in_decades": 0.6, "H's_rate_over_D's": 1.0}, "400 °C": {"prefactor_THz": 53.0, "log10_of_the_rate_per_second": {"r²SCAN": 8.7, "HSE06": 8.8, "DD-PBE0": 8.9, "HISS": 9.1, "HSE06, relaxed": 8.8}, "range_in_decades": 0.4, "H's_rate_over_D's": 1.0}}}]}], "note_on_the_runs": "A run of rough relaxations has up to four, with the time of all and the steps of the longest.", "run_times": ["rough r²SCAN relaxations of a search, in our DFT code, 11 runs (175 atoms): 268 to 1,692 s each on 4 vCPUs (AMD EPYC, Intel Xeon).", "rough r²SCAN bands, with their saddles and descents, in our DFT code, 28 runs (175 atoms): 126 to 2,597 s each on 8 vCPUs (AMD EPYC, Intel Xeon).", "rough r²SCAN bands, with their saddles and descents, in our DFT code, 17 runs (175 atoms): 220 to 3,703 s each on 4 vCPUs (AMD EPYC, Intel Xeon).", "r²SCAN saddle search and single point, in our DFT code, 6 runs (175 atoms): 184 to 600 s each on 8 vCPUs (AMD EPYC, Intel Xeon).", "single points in HSE06, DD-PBE0, HISS, with the search for lower states, in our DFT code, 10 runs (175 atoms): 43 to 72 s each on one H100.", "HSE06 saddle search and single point, in our DFT code, 5 runs (175 atoms): 32 to 45 s each on one H100.", "r²SCAN relaxation and single point, in our DFT code, 5 runs (175 atoms): 171 to 209 s each on 8 vCPUs (AMD EPYC).", "HSE06 relaxation and single point, in our DFT code, 5 runs (175 atoms): 25 to 36 s each on one H100.", "the whole cell's rough r²SCAN force constants, by finite differences, in our DFT code, 9 runs (175 atoms): 182 to 252 s each on one H100.", "single points in r²SCAN, HSE06, DD-PBE0, HISS, with the search for lower states, in our DFT code, 4 runs (175 atoms): 41 to 51 s each on one H100."]}